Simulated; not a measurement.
{"formula": "La3Al", "space_group": "Pm-3m", "property": "orbital make-up of the electronic states", "method": {"name": "r²SCAN, with Löwdin's projections of the states", "program": "our DFT code", "known_error": "In our tests on 61 crystals, our DFT code and VASP agreed within 0.05 eV on a centre and 1 point on a share nine times in ten, but another choice of orbitals often changes a share by 10 to 60% of itself, and typically moves a centre by 0.1 eV, or by 0.3 for an early metal's d and 0.7 for a metal's p."}, "notes": ["Our DFT code projects the states on free atoms' orbitals, made orthogonal by Löwdin's method, and our own script averages over energy, so counts and shares are approximate.", "A shell's centre is the mean energy of the middle 80% of its filled states, over all its element's atoms, and its marks are the means around their 10% and 90% points. Its count includes its share of the bonds, so a formally empty shell has one too.", "Energies are from the Fermi level, and states are counted down to −12 eV, or −17 for La 5d and Al 3p. A shell may have gaps between its marks, so its centre is a mean and needn't be a level. Weight in a distant band can pull a mark far out, and the centre too.", "Densities of states are of both spins, and are converged to about 5%, except beside narrow peaks and in dips. Those at the Fermi level are averaged over about 0.1 eV, so beside a steep edge they take in its tail.", "The rest of the states lies in shells that aren't named, such as most elements' outer s, or in no orbital, as between the atoms. Most metals' empty p shells aren't projected on, so their neighbours' counts and shares take in part of that weight.", "The d shell of La is wide enough to take in part of the neighbours' states, so its weight in the filled states and at the Fermi level can be too high.", "The f shell of La is empty in the free atom, so its count is mixed in from other states, and its weight in the filled states and at the Fermi level depends much on the projection.", "The remaining notes are on the crystal's structure and ground state.", "A real form can lie above another if it is made at high pressure or temperature. DFT can also misrank two forms, as r²SCAN puts rutile above anatase, and hcp Co above bcc."], "caution": "The crystal's structure or ground state is in some doubt; see the notes after the results.", "structure": {"cell": {"a": 4.985}, "sites": [["La", "3c", 0, 0.5, 0.5], ["Al", "1a", 0, 0, 0]], "relaxed_in": "r²SCAN", "starting_structure": "a calculated one from the Materials Project"}, "values": {"filled_shells": {"La 5d": {"electrons_per_atom": 2.3, "centre_eV": -1.1, "lower_mark_eV": -3.3, "upper_mark_eV": -0.2}, "La 4f": {"electrons_per_atom": 0.1, "centre_eV": -0.78, "lower_mark_eV": -2.2, "upper_mark_eV": -0.1}, "Al 3p": {"electrons_per_atom": 2.1, "centre_eV": -1.2, "lower_mark_eV": -2.0, "upper_mark_eV": -0.4}}, "states_at_the_fermi_level_per_eV_per_atom": 1.45, "mean_states_per_eV_per_atom_in_ranges_from_the_fermi_level": {"−1.5 to 0 eV": 1.28, "−0.3 to 0 eV": 0.98, "0 to 0.3 eV": 1.34, "0 to 1.5 eV": 1.4}, "shares_at_the_fermi_level_percent": {"La 5d": 71, "Al 3p": 14, "La 4f": 8, "the rest": 7}, "states_at_the_fermi_level_per_eV_per_atom_of_its_element": {"La 5d": 1.38, "La 4f": 0.16, "Al 3p": 0.8}}, "ground_state": {"method": "r²SCAN", "program": "our DFT code", "energy_above_hull_meV_per_atom": 39, "magnetic_order": "none"}, "notes_on_the_results": {"notes": ["Within 1.5 eV of the Fermi level the density of states, per eV and atom and averaged over about 0.1 eV, is highest (2.32) at +1.15 eV. It stays above half of that from +0.78 to +1.43 eV. Within 1.5 eV of the Fermi level it is lowest (0.78) at −0.25 eV.", "The remaining notes are on the crystal's structure and ground state.", "The crystal lies 39 meV per atom above another structure of this formula, one from the Materials Project in space group P6_3/mmc."]}, "run_times": {"this_property": ["Our DFT code, r²SCAN single point with density of states (4 atoms, 7×7×7 k-mesh, 13×13×13 k-mesh for the density of states): 11 s on 4 vCPUs (AMD EPYC)."]}}